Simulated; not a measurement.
{"formula": "CaFeIrSi2", "space_group": "I-4m2", "property": "pair of antisites", "of": {"defect": "Fe and Ir on each other's sites", "charge": 0}, "method": {"name": "r²SCAN supercell, relaxed in a fixed cell", "program": "dft", "known_error": "It wasn't checked against measurement; in our tests larger cells changed it by up to 0.52 eV, and may change it by more where the two atoms aren't neighbours or leave their sites."}, "notes": ["Two nearby atoms of unlike elements, from among Ca, Fe, Ir and Si, were exchanged in an antiferromagnetic supercell of 60 atoms that repeats every 9.9 Å, and all atoms were relaxed in the fixed cell.", "The values leave out spin–orbit coupling.", "The remaining notes are on the crystal's structure and ground state.", "r²SCAN puts the magnetic metals Cr, Fe and Co too low in energy beside many of their compounds, so one that has been made can seem unstable, most of all where that element is among its competing phases.", "r²SCAN can give a metal moments that are too large, or that the real one lacks, and can choose the wrong order."], "caution": "The crystal's structure or ground state is in some doubt; see the notes after the results.", "values": {"energy_to_exchange_two_nearby_atoms_eV": 0.17}, "structure": {"cell": {"a": 4.008, "c": 10.112}, "sites": [["Ca", "2a", 0, 0, 0], ["Fe", "2c", 0, 0.5, 0.25], ["Ir", "2d", 0, 0.5, 0.75], ["Si", "4e", 0, 0, 0.375]], "relaxed_in": "r²SCAN", "starting_structure": "a calculated one, made by putting other elements into a structure from the Materials Project or the Crystallography Open Database and relaxing it with the learned potential PET-OMat"}, "ground_state": {"method": "r²SCAN", "program": "dft", "energy_above_hull_meV_per_atom": 23, "magnetic_order": "antiferromagnetic"}, "notes_on_the_results": {"notes": ["The cheapest pair that stays exchanged is Fe–Ir (2.84 Å), whose exchange takes 0.17 eV.", "The mean distance to the atoms that were nearest to each site goes from 2.37 to 2.38 Å with Ir on Fe's site (4 Si) and from 2.37 to 2.37 Å with Fe on Ir's site (4 Si).", "The exchanged atoms' moments: Fe +2.3 μB, against +2.1 on its own site. Each is counted in a sphere whose size follows the atom's shortest bond, so part of a change can come from that. It has a net moment of 1.22 μB.", "A learned potential (PET-OMat) gave DFT its first guesses, and found no other low minimum by pushing the atoms around this pair, leaving aside any in which it goes back. Also relaxed: Fe–Ir (2.82 Å), 0.03 eV higher; Ca–Si (3.81 Å), 6.72 eV higher. Ca–Si (3.10 Å) doesn't count, since on relaxing one of the two atoms goes back to its own site. Further pairs were relaxed only with that potential, which puts Fe–Si (2.38 Å), Fe–Si (2.35 Å), another Fe–Si (2.38 Å) and 7 more higher, though it can misrank them.", "The remaining notes are on the crystal's structure and ground state.", "In its magnetic order, a distortion strains the crystal by up to 0.6% and shifts atoms by up to 0.02 Å, which is averaged out in the structure that is given."]}, "run_times": {"this_property": ["The learned potential PET-OMat, relaxations of a supercell with an antisite pair, 2 runs (60 atoms): 40 s (13 defect positions) and 41 s (1 defect position) on 16 vCPUs (AMD EPYC).", "r²SCAN relaxation in a fixed cell, 6 runs (60 atoms, 18 k-points, spin-polarised): from 83 s (5 steps) to 6.1 min (18 steps) on 16 vCPUs, summing to 21 min.", "r²SCAN single point, 10 runs (spin-polarised): from 57 s (10 atoms, 864 k-points) to 15 min (60 atoms, 144 k-points) on 16 vCPUs, summing to 42 min.", "r²SCAN single point (10 atoms, 108 k-points, spin-polarised): 34 s on 4 vCPUs (Intel Xeon).", "Together these used 17 vCPU-hours.", "Its runs, timed or not, include those on the perfect crystal."]}}